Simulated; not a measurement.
{"material": "amorphous SiO₂/largely crystalline HfO₂ with an oxide layer of 75% Nb and 25% Y", "family": "dipole layers between amorphous silica and largely crystalline hafnia", "design": {"dopant": "Y", "codopant": "Nb", "share": 75}, "added_cations_1e14_per_cm2": {"Nb": 5.44, "Y": 1.81}, "method": "Learned potentials made this structure. NEP89 quenched the two films, and PET-MAD relaxed them, and then, with every mass set to 25 u, melted the middle of the stack at 5000 K, held it at 3200 K for 4.5 ps, cooled it to 1400 K in 9 ps and then to 100 K, and relaxed it. r²SCAN at 500 eV (PAW, Γ point, dipole correction) then relaxed it for up to 12 steps, towards 0.12 eV/Å. Atoms tagged 0 stayed where the potentials put them, and those tagged 2 moved as one body. The undoped stacks' and crystalline oxides' values were calculated beforehand in the DFT code, with the same PAW files. A threshold shift is the vacuum step of a blank, which is the same stack with a layer of HfO₂, less this stack's.", "check_against_measurements": "This method missed its check: for six elements, differences between mean shifts were 0.32 V off, where 0.25 was allowed and predicting no change gives 0.44. That supports a large change's direction, and not its size. The other quantities are unchecked. No measured shift was compared for Nb. Measured with Y alone, in other stacks: −0.14 V for 0.1 nm of its oxide, and −0.22 V for 0.7 nm (Zheng et al., IEEE Transactions on Electron Devices, 2022).", "limits": "There is no silicon channel, gate metal or fixed charge, and the layer was put at the interface by hand. The potentials have no explicit long-range electrostatics. PET-MAD's energies favour large dipoles more than r²SCAN's do, so it probably exaggerates differences between layers. The slab's free faces can set its gap. The melt's height is fixed by an assumed volume for each oxide, which the added thickness mostly repeats.", "note": "This is one small glass. Its step scatters from glass to glass by 0.6 to 1.2 V, depending on the layer, so only the mean of many is a prediction. A state's shares are as the DFT code divides it among the atoms, and another division would give other shares.", "zero_of_the_shifts": "The blank only adds HfO₂ to HfO₂, which should shift nothing, yet its vacuum step lies 0.26 ± 0.05 V from that of the stack with no layer, for an unknown cause. So the zero of these shifts is unsure by about that much, and those from the blank were mostly more negative than the measured ones. This layer's mean shift is negative from the blank and positive from the stack with no layer, so the calculation doesn't show which way it moves a threshold.", "threshold_shift_of_all_cells_V": {"mean": -0.268, "standard_error": 0.062, "cells": 126, "mean_from_the_stack_with_no_layer": 0.007}, "r2SCAN": {"vacuum_step_hafnia_less_silica_eV": -1.722, "slab_gap_eV": 3.548, "highest_filled_state_shares": {"O": 0.94, "Si": 0.03, "Hf": 0.0, "Y": 0.01, "Nb": 0.01}, "lowest_empty_state_shares": {"O": 0.32, "Si": 0.01, "Hf": 0.01, "Y": 0.0, "Nb": 0.66}, "threshold_shift_V": -0.278, "largest_force_left_eV_per_angstrom": 0.175, "dopants": {"Nb": {"effective_coordination_number": 4.66, "oxygen_bond_angstrom": 1.92, "share_of_its_oxygens_on_Si": 0.39, "share_of_its_oxygens_on_Hf": 0.26}, "Y": {"effective_coordination_number": 6.23, "oxygen_bond_angstrom": 2.302, "share_of_its_oxygens_on_Si": 0.29, "share_of_its_oxygens_on_Hf": 0.71}}, "Si_O_Si_bridges": 41, "oxygens_on_one_Si": 14, "O_O_bonds": 0}, "HSE06_on_that_structure": {"vacuum_step_hafnia_less_silica_eV": -1.851, "slab_gap_eV": 4.663}, "structure_from_the_learned_potentials": {"cell_angstrom": [10.5, 10.5, 30.0], "elements": "O O O O Si O O Si O O O Si O O Si O O Si O O O O O O O O O O Si O Si O Si O O Si O Si O O O O Si O Si O O Si O O Si Si Si O O Si O O O O O Si Si O Si Si O Si Si Si O O O O O O O O O O O Hf Hf O Hf Hf O O O O O O O O O O O O O Hf O Hf O Hf O O O Hf O O O O Hf O O O O O Hf O Hf O Hf Hf Hf Hf Hf Hf Hf Hf O O O Hf Hf O O Hf O O O Hf O Hf O O O O O Y Y O Nb O O Nb O O Nb Nb O O O Nb O Nb O O O O", "tags": "10111101010011110011001101001001100010001001010101010111000000010100100111211111222121211122212122222212121112221111221211211111212212222222111211111111111111111111111111", "positions_angstrom": [[0.741, 1.636, 10.307], [8.316, 8.392, 5.678], [2.526, 8.49, 11.621], [3.913, 10.124, 10.345], [9.887, 2.367, 10.924], [10.216, 2.922, 12.414], [6.318, 6.711, 5.5], [4.625, 3.716, 10.679], [1.421, 1.264, 5.754], [6.384, 0.276, 10.615], [6.534, 1.057, 6.178], [5.37, 5.598, 6.191], [6.297, 10.048, 16.204], [4.168, 4.934, 9.716], [8.91, 8.6, 11.726], [2.227, 7.462, 13.818], [9.181, 1.003, 5.82], [1.27, 0.757, 9.051], [8.164, 9.796, 12.502], [6.516, 1.059, 13.103], [0.269, 9.429, 5.954], [5.67, 9.144, 5.986], [8.297, 7.246, 12.357], [3.339, 7.556, 9.287], [2.613, 5.385, 7.794], [8.144, 4.781, 12.788], [7.86, 4.992, 8.356], [8.038, 2.604, 7.536], [0.285, 2.605, 13.89], [3.978, 0.631, 5.954], [2.709, 4.539, 6.41], [9.388, 5.871, 10.565], [2.834, 8.921, 10.108], [3.137, 3.019, 6.708], [5.168, 0.045, 8.252], [8.206, 8.943, 8.579], [8.59, 1.437, 11.166], [0.126, 0.5, 6.337], [1.202, 4.577, 5.818], [2.591, 0.856, 8.124], [4.553, 9.343, 14.346], [9.595, 8.329, 8.0], [6.825, 8.054, 6.261], [3.518, 3.458, 11.852], [2.78, 1.459, 6.623], [4.806, 2.25, 9.918], [8.992, 4.563, 6.016], [6.173, 8.674, 17.055], [10.44, 6.802, 6.026], [5.914, 4.359, 11.442], [10.389, 5.257, 6.499], [1.465, 8.567, 12.824], [3.793, 6.082, 8.635], [6.523, 2.056, 15.773], [9.448, 3.48, 9.872], [7.414, 0.556, 11.825], [3.939, 5.173, 5.523], [8.042, 10.459, 8.013], [7.034, 8.044, 7.89], [0.086, 0.824, 7.949], [4.993, 6.322, 7.592], [9.786, 8.22, 6.384], [7.77, 4.099, 7.006], [8.437, 8.822, 10.172], [9.235, 4.966, 9.225], [5.047, 0.613, 9.77], [6.305, 4.276, 6.348], [5.329, 0.082, 6.629], [9.222, 5.89, 12.231], [7.97, 1.132, 6.901], [10.423, 5.112, 8.133], [1.506, 9.691, 9.543], [4.527, 3.754, 16.735], [9.693, 3.506, 20.883], [5.667, 7.067, 24.446], [4.508, 7.066, 20.889], [4.756, 0.008, 20.697], [1.577, 6.745, 19.952], [6.56, 4.518, 18.37], [2.597, 8.672, 19.099], [8.43, 1.816, 22.684], [1.71, 8.812, 24.072], [4.296, 0.064, 22.973], [5.182, 6.505, 13.525], [9.543, 3.566, 22.973], [5.508, 5.226, 20.283], [5.708, 5.31, 22.49], [4.02, 5.371, 18.846], [5.132, 9.058, 18.34], [6.818, 6.758, 20.014], [8.109, 7.062, 24.499], [2.857, 0.063, 24.497], [3.181, 5.314, 22.685], [4.084, 1.852, 18.773], [0.416, 7.065, 24.444], [9.976, 0.295, 16.912], [5.667, 3.563, 24.448], [0.459, 8.812, 22.488], [2.858, 3.563, 24.5], [1.709, 5.313, 24.072], [8.108, 0.063, 24.497], [6.962, 8.812, 24.074], [9.307, 5.37, 19.037], [1.71, 1.811, 24.073], [1.837, 0.365, 19.855], [0.458, 5.314, 22.486], [8.408, 3.315, 17.11], [0.86, 8.786, 20.303], [9.781, 7.135, 20.897], [3.18, 1.815, 22.684], [8.432, 8.813, 22.683], [8.429, 5.314, 22.682], [2.799, 6.778, 18.235], [4.367, 3.552, 20.872], [5.501, 7.545, 16.125], [7.629, 8.253, 17.603], [8.108, 3.565, 24.5], [5.708, 1.805, 22.491], [0.374, 5.234, 20.348], [0.457, 1.804, 22.488], [10.163, 2.369, 16.647], [6.862, 3.659, 20.678], [6.96, 1.812, 24.075], [5.729, 8.643, 20.384], [3.301, 10.456, 18.508], [8.54, 7.329, 19.215], [0.591, 1.869, 20.385], [8.238, 3.476, 19.216], [4.295, 3.564, 22.977], [5.532, 1.959, 20.337], [2.858, 7.063, 24.498], [5.708, 8.811, 22.49], [9.828, 2.054, 18.818], [9.546, 0.064, 22.971], [6.96, 5.313, 24.075], [3.18, 8.813, 22.683], [0.417, 3.565, 24.442], [4.295, 7.065, 22.974], [5.668, 0.064, 24.446], [0.416, 0.064, 24.444], [9.948, 0.092, 20.788], [2.929, 3.614, 18.08], [5.377, 3.529, 13.822], [9.546, 7.064, 22.971], [1.634, 3.616, 19.869], [1.563, 2.514, 17.209], [0.007, 5.92, 13.161], [0.08, 3.763, 15.041], [10.095, 8.679, 18.839], [1.065, 5.956, 15.085], [8.717, 0.02, 18.791], [10.23, 1.346, 14.783], [3.427, 3.199, 13.74], [2.817, 4.697, 14.506], [0.326, 8.226, 15.841], [5.682, 0.714, 14.777], [1.352, 9.843, 13.847], [2.334, 10.231, 16.767], [0.771, 9.939, 15.701], [6.394, 3.834, 16.555], [6.834, 5.045, 15.256], [0.005, 8.55, 12.056], [1.831, 2.236, 13.621], [4.132, 7.628, 14.718], [7.599, 9.131, 20.069], [6.326, 4.99, 13.241], [2.976, 7.223, 16.251], [4.058, 1.531, 14.76], [1.705, 5.271, 17.523], [7.155, 1.599, 19.2]]}, "structure_after_r2SCAN": {"cell_angstrom": [10.5, 10.5, 30.0], "elements": "O O O O Si O O Si O O O Si O O Si O O Si O O O O O O O O O O Si O Si O Si O O Si O Si O O O O Si O Si O O Si O O Si Si Si O O Si O O O O O Si Si O Si Si O Si Si Si O O O O O O O O O O O Hf Hf O Hf Hf O O O O O O O O O O O O O Hf O Hf O Hf O O O Hf O O O O Hf O O O O O Hf O Hf O Hf Hf Hf Hf Hf Hf Hf Hf O O O Hf Hf O O Hf O O O Hf O Hf O O O O O Y Y O Nb O O Nb O O Nb Nb O O O Nb O Nb O O O O", "tags": "10111101010011110011001101001001100010001001010101010111000000010100100111211111222121211122212122222212121112221111221211211111212212222222111211111111111111111111111111", "positions_angstrom": [[0.765, 1.661, 10.28], [8.316, 8.392, 5.678], [2.439, 8.384, 11.512], [3.947, 10.069, 10.369], [9.903, 2.387, 10.85], [10.313, 3.122, 12.22], [6.318, 6.711, 5.5], [4.533, 3.682, 10.716], [1.421, 1.264, 5.754], [6.44, 0.357, 10.477], [6.534, 1.057, 6.178], [5.37, 5.598, 6.191], [6.098, 9.774, 15.792], [4.132, 4.941, 9.757], [8.751, 8.545, 11.697], [1.969, 7.451, 13.685], [9.181, 1.003, 5.82], [1.27, 0.757, 9.051], [8.029, 9.757, 12.471], [6.401, 1.094, 12.915], [0.269, 9.429, 5.954], [5.67, 9.144, 5.986], [8.135, 7.178, 12.311], [3.352, 7.569, 9.225], [2.613, 5.385, 7.794], [8.124, 4.697, 12.648], [7.86, 4.992, 8.356], [8.038, 2.604, 7.536], [0.202, 2.728, 13.717], [3.978, 0.631, 5.954], [2.709, 4.539, 6.41], [9.37, 5.9, 10.52], [2.841, 8.905, 10.056], [3.137, 3.019, 6.708], [5.168, 0.045, 8.252], [8.206, 8.943, 8.579], [8.685, 1.398, 11.224], [0.126, 0.5, 6.337], [1.202, 4.577, 5.818], [2.591, 0.856, 8.124], [4.298, 9.07, 14.084], [9.595, 8.329, 8.0], [6.825, 8.054, 6.261], [3.516, 3.485, 11.973], [2.78, 1.459, 6.623], [4.654, 2.221, 9.931], [8.992, 4.563, 6.016], [5.908, 8.421, 16.628], [10.44, 6.802, 6.026], [5.914, 4.185, 11.412], [10.389, 5.257, 6.499], [1.312, 8.537, 12.637], [3.793, 6.082, 8.635], [6.171, 1.737, 15.594], [9.393, 3.457, 9.8], [7.406, 0.57, 11.747], [3.939, 5.173, 5.523], [8.042, 10.459, 8.013], [7.034, 8.044, 7.89], [0.086, 0.824, 7.949], [4.993, 6.322, 7.592], [9.786, 8.22, 6.384], [7.77, 4.099, 7.006], [8.315, 8.789, 10.159], [9.235, 4.966, 9.225], [5.017, 0.619, 9.756], [6.305, 4.276, 6.348], [5.329, 0.082, 6.629], [9.138, 5.865, 12.152], [7.97, 1.132, 6.901], [10.423, 5.112, 8.133], [1.515, 9.7, 9.528], [4.025, 3.491, 16.076], [9.361, 3.325, 20.333], [5.292, 6.82, 23.901], [4.142, 6.808, 20.295], [4.401, -0.231, 20.142], [1.291, 6.608, 19.786], [6.046, 4.061, 17.887], [2.307, 8.491, 18.768], [8.055, 1.568, 22.139], [1.335, 8.565, 23.528], [3.921, -0.184, 22.428], [5.027, 6.379, 13.242], [9.168, 3.318, 22.428], [5.197, 4.959, 19.771], [5.333, 5.063, 21.945], [3.728, 5.058, 18.347], [4.85, 8.832, 17.882], [6.442, 6.504, 19.365], [7.734, 6.814, 23.954], [2.482, -0.184, 23.952], [2.806, 5.066, 22.14], [3.791, 1.646, 18.27], [0.041, 6.818, 23.9], [9.624, 0.176, 16.412], [5.292, 3.316, 23.903], [0.084, 8.564, 21.943], [2.482, 3.316, 23.956], [1.334, 5.066, 23.528], [7.733, -0.185, 23.952], [6.587, 8.565, 23.529], [8.937, 5.118, 18.454], [1.335, 1.564, 23.528], [1.512, 0.18, 19.394], [0.083, 5.066, 21.941], [8.022, 3.124, 16.627], [0.509, 8.606, 19.839], [9.385, 6.854, 20.36], [2.805, 1.567, 22.139], [8.057, 8.565, 22.139], [8.054, 5.067, 22.138], [2.535, 6.587, 18.072], [4.028, 3.3, 20.327], [5.217, 7.222, 15.825], [7.393, 8.059, 17.121], [7.733, 3.317, 23.955], [5.333, 1.558, 21.946], [0.112, 5.004, 19.668], [0.082, 1.557, 21.944], [9.818, 2.258, 16.262], [6.551, 3.42, 20.222], [6.585, 1.564, 23.53], [5.428, 8.381, 19.867], [3.042, 10.226, 18.139], [8.234, 7.062, 18.708], [0.224, 1.639, 19.883], [7.879, 3.224, 18.725], [3.92, 3.317, 22.432], [5.233, 1.721, 19.83], [2.482, 6.815, 23.953], [5.333, 8.564, 21.945], [9.451, 1.825, 18.331], [9.171, -0.183, 22.426], [6.585, 5.066, 23.53], [2.805, 8.566, 22.138], [0.042, 3.318, 23.897], [3.92, 6.818, 22.429], [5.293, -0.183, 23.901], [0.041, -0.184, 23.9], [9.587, -0.156, 20.255], [2.664, 3.332, 17.756], [5.376, 3.516, 13.892], [9.171, 6.816, 22.426], [1.354, 3.312, 19.49], [1.222, 2.392, 16.856], [-0.09, 5.943, 13.065], [-0.16, 3.809, 14.885], [9.81, 8.422, 18.324], [0.784, 5.99, 15.015], [8.362, -0.263, 18.24], [10.04, 1.386, 14.373], [3.365, 3.356, 13.903], [2.708, 5.006, 14.306], [0.014, 8.192, 15.405], [5.411, 0.441, 14.41], [1.208, 9.906, 13.515], [2.053, 10.085, 16.419], [0.52, 9.889, 15.321], [6.052, 3.581, 16.01], [6.816, 5.028, 15.066], [-0.148, 8.462, 11.907], [1.771, 2.427, 13.725], [3.835, 7.354, 14.457], [7.285, 8.859, 19.582], [6.32, 4.984, 13.128], [2.671, 7.042, 16.104], [3.87, 1.324, 14.398], [1.188, 5.175, 17.584], [6.856, 1.326, 18.75]]}, "run_times": ["melt and quench of 2 cells with the learned potential PET-MAD, 64 runs (170 atoms): 3,307 to 7,091 s each on 4 vCPUs (AMD EPYC, Intel Xeon).", "r²SCAN relaxation, 127 runs (170 atoms): 112 to 1,051 s each on 16 vCPUs (AMD EPYC, Intel Xeon).", "HSE06 single point, 4 runs (170 atoms): 429 to 949 s each on 16 vCPUs (AMD EPYC, Intel Xeon)."]}